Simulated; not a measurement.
{"formula": "Cs2TiI4", "space_group": "Fmmm", "property": "magnetic ground state among collinear orders", "method": {"name": "r²SCAN+U+rVV10 (U = 1.4 eV on Ti)", "program": "dft", "known_error": "On oxides and halides with a U in our tests, it told rightly whether a magnet has a net moment or is an antiferromagnet in 158 of 184, missed measured ordered moments by 0.3 μB on average, and gave an order to 10 of 11 that really have none. Its competing phases and elements may have used any of our builds. Put on one zero, their energies agreed within 0.13 meV per atom in nine of ten, but about one magnetic run in fifty ended in another state."}, "notes": ["The moments are spins alone, and a site's is that within a sphere whose radius is about 0.4 of its atom's shortest bond.", "The values with spin–orbit coupling rest on a further run, with no atom moved and the spins started along c. All the others leave it out.", "In our tests on five chlorides and bromides, the gap in r²SCAN with a U was up to 1.5 eV too narrow.", "With a U, an order of the d orbitals can distort a crystal far more than it really does."], "caution": "Some of these results are doubtful; see the notes after them.", "structure": {"cell": {"a": 8.203, "b": 8.244, "c": 18.771}, "sites": [["Cs", "8i", 0, 0, 0.3597], ["Ti", "4a", 0, 0, 0], ["I", "8e", 0.25, 0.25, 0], ["I", "8i", 0, 0, 0.1577]], "relaxed_in": "r²SCAN+U+rVV10 (U = 1.4 eV on Ti)", "starting_structure": "a calculated one from the Alexandria database"}, "values": {"magnetic_order": "antiferromagnetic", "kind_of_order_is_decided_in_this_method": true, "net_moment_μB_per_formula_unit": 0.0, "site_moments_μB": {"Ti": [1.7, -1.7]}, "with_spin_orbit": {"sizes_of_spin_moments_μB": {"Ti": 1.7}}, "without_it_on_the_same_k_points": {"sizes_of_spin_moments_μB": {"Ti": 1.7}}, "list_of_orders": [{"order": "the ground state's order (spins opposed in all of the Ti–Ti pairs at 5.82 Å and none at 10.24 Å)", "energy_meV_per_magnetic_atom": -13.1}, {"order": "spins opposed in all of the Ti–Ti pairs at 5.82 Å and all at 10.24 Å", "energy_meV_per_magnetic_atom": -13.1}, {"order": "spins opposed in half of the Ti–Ti pairs at 5.82 Å and half at 10.24 Å", "energy_meV_per_magnetic_atom": -7.0}, {"order": "spins opposed in none of the Ti–Ti pairs at 5.82 Å and all at 10.24 Å", "energy_meV_per_magnetic_atom": 0.0}, {"order": "parallel spins", "energy_meV_per_magnetic_atom": 0}]}, "ground_state": {"method": "r²SCAN+U+rVV10", "program": "dft", "energy_above_hull_meV_per_atom": 34}, "notes_on_the_results": {"notes": ["By their coarse meshes of k-points, the list's energies can be several meV off.", "The crystal's structure is within 0.1 Å of space group I4/mmm.", "The crystal's relaxation began in space group I4/mmm with 7 atoms in the primitive cell, and didn't keep that symmetry.", "Spins are opposed in all of the Ti–Ti pairs at 5.81 Å and in none at 8.20 Å. The spins form alternating (010) layers, 4.1 Å apart. In the usual tetragonal axes of the undistorted crystal, they are (110) layers. The pairs that I bridges at over 140° are Ti–I–Ti at 5.81 Å (180°), all opposed.", "This is the lowest state found from six collinear starts. The list's distances and energies, per Ti, are from rougher runs with fewer k-points, on the structure relaxed from parallel spins. With the two compared states relaxed and with the full k-points, this state lies 13.2 meV per Ti below parallel spins. The list leaves out the state without moments, which lies at +1774.", "The electrons with a U may settle in several states, and this is the lowest that a search found in this cell. The orbitals with a U have less symmetry than the starting structure, and the atoms were free to follow. A run that starts from free atoms' orbitals, with high parallel spins, ends instead in another insulating state. That lies 16 meV per atom above the lowest state that a search of the orbitals finds, with both on a starting guess that a learned potential had relaxed and DFT hadn't."]}}